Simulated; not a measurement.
{"formula": "Cs4Ce3YSe8", "space_group": "R-3m", "property": "magnetic ordering temperature, exchange couplings and magnons", "method": {"name": "r²SCAN+rVV10 fit to collinear orders' energies, with a classical Monte Carlo", "program": "The DFT code and UppASD 6.0.2", "known_error": "Our tests had too few crystals with such spins to give its error."}, "notes": ["These values belong to the calculated collinear order, which may well not be the real one, and another order would have others.", "The couplings are from the energies of collinear orders, with the relaxed crystal held. 11 runs were made, in cells of up to 32 atoms. The k-meshes have 18 to 50 points.", "The Curie–Weiss temperature is much rougher than an ordering temperature, and can have the wrong sign where couplings compete.", "With the same couplings, quantum spins S would have mean-field and Curie–Weiss temperatures (S + 1)/S times as large as these classical ones.", "The remaining notes are on the crystal's structure and ground state.", "r²SCAN leaves the 4f electron of trivalent Ce at the Fermi level, which can make an insulator a metal. A partly filled 4f shell has several states in r²SCAN, and a calculation can end in one that is up to 0.1 eV per atom above the lowest.", "r²SCAN+rVV10 can choose the wrong magnetic order, or give one to a crystal that really has none."], "caution": "Some of these results are doubtful; see the notes after them.", "values": {"curie_temperature_K": null}, "structure": {"cell": {"a": 8.716, "c": 24.954}, "sites": [["Cs", "3a", 0, 0, 0], ["Cs", "9e", 0.5, 0, 0], ["Ce", "9d", 0.5, 0, 0.5], ["Y", "3b", 0, 0, 0.5], ["Se", "6c", 0, 0, 0.2309], ["Se", "18h", 0.1624, 0.8376, 0.5632]], "relaxed_in": "r²SCAN+rVV10", "starting_structure": "a calculated one from the Alexandria database"}, "ground_state": {"method": "r²SCAN+rVV10", "program": "dft", "energy_above_hull_meV_per_atom": 4, "magnetic_order": "ferrimagnetic", "kind_of_order_is_decided_in_this_method": false}, "notes_on_the_results": {"notes": ["Those differ slightly, which adds to the error of any difference between the runs, and can by itself fail a check.", "The fit is too poor for any of the figures below to be given as a value. Such a misfit comes from couplings of more than two spins, from orbitals that are filled differently in different orders, or from longer couplings than could be fitted.", "They are fitted to E = −Σ J e·e over pairs of unit vectors, so a positive J favours parallel spins. There are 5 couplings, out to 8.7 Å, which take in those of longer bonds. Of the couplings, 4 are too small to tell from none, and taken as none. The fit misses the energies by 0.15 meV per spin, where those energies span 0.69 meV per spin. The spins are Ce 1.0 μB, by the orders' net moments. Spin–orbit coupling is left out, and the functional describes the f moments of Ce badly, so what follows may be far from the truth.", "The chief couplings in meV, each with the first atom's number of such neighbours: Ce–Ce −0.30 (2 at 8.72 Å).", "All of one atom's couplings add up to: Ce −0.59 meV.", "Cooled in UppASD, the model ends in a spiral or canted state, 0.59 meV per spin below this order. In that state the Ce–Ce pairs at 8.72 Å that are parallel in this order have a mean cosine of −0.98.", "In a classical Monte Carlo (UppASD) it is disordered even at a twenty-fifth of the 2.3 K of mean field, so no ordering temperature or magnons are given. Its couplings of over a twentieth of the strongest join the spins only into chains. The Curie–Weiss temperature is −2.3 K for these classical spins.", "The remaining notes are on the crystal's structure and ground state.", "The magnetic order is undecided, since the lowest states are too close to rank with confidence.", "Beside the open 4f shell of trivalent Ce, the gap in r²SCAN+rVV10 usually opens at the 4f levels, and one of this size was typically a third of HSE06's in our tests."]}, "run_times": {"this_property": ["r²SCAN+rVV10 single point, 10 runs (spin-polarised): from 65 s (16 atoms, 50 k-points) to 7.0 min (32 atoms, 18 k-points) on 16 vCPUs (Intel Xeon), summing to 38 min.", "r²SCAN+rVV10 single point (32 atoms, 18 k-points, spin-polarised): 97 s on 16 vCPUs (Intel Xeon).", "UppASD, classical Heisenberg Monte Carlo temperature scan with the model's ground state (3 spins and 3 couplings per cell, supercells of some thousands of spins): 14 s on 16 vCPUs (AMD EPYC).", "Together these used 11 vCPU-hours."]}}